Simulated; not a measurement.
{"formula": "BaAg2BiSb", "space_group": "P4/nmm", "property": "optical response and colour of a metal", "method": {"name": "r²SCAN+rVV10", "program": "dft", "known_error": "In our tests on 21 metals, its reflectance near 633 nm missed the measured one by 4 percentage points in the median, but by 19 to 28 in copper, TiN and AuAl₂, and in an earlier test by 38 in VN."}, "notes": ["The spectrum is that of independent particles, without local fields or spin–orbit coupling. The free electrons' damping isn't calculated, but taken as 0.1 eV. The transitions between bands are smeared by 0.1 eV, and their lifetimes, which would smooth peaks and dips, are left out.", "A reflectance is a flat surface's at normal incidence, and the colour is that of its mirror reflection in daylight. They and ε are means over polarisations. The film is free-standing and has that mean ε, and the sunlight is AM1.5G. The sphere is far smaller than the wavelength, and a value for a range is a mean over photon energy. The dip is the lowest clear local minimum from 390 to 750 nm, and its place is only rough.", "r²SCAN+rVV10 puts the filled d bands of Ag too high, so any transitions from them begin too low, in a true metal by some tenths of an eV.", "The lowest plasmon is taken as the first energy at which ε₁ rises through zero with an ε₂ under 2, or under 5 if that zero is sharp. The strongest peak of energy loss can lie far higher."], "structure": {"origin_choice": 2, "cell": {"a": 4.828, "c": 11.909}, "sites": [["Ba", "2c", 0.25, 0.25, 0.233], ["Ag", "2a", 0.75, 0.25, 0], ["Ag", "2c", 0.25, 0.25, 0.6449], ["Bi", "2b", 0.75, 0.25, 0.5], ["Sb", "2c", 0.25, 0.25, 0.8715]], "relaxed_in": "r²SCAN+rVV10", "starting_structure": "a calculated one from the Open Quantum Materials Database"}, "values": {"unscreened_plasma_energy_of_free_electrons_eV": 4.17, "least_unscreened_plasma_energy_over_polarisations_eV": 1.35, "polarisation_of_plasmon_and_onset": "across c", "lowest_plasmon_eV": 1.67, "interband_onset_eV": null, "width_of_clear_window_above_plasmon_eV": 0.0, "reflectance_percent": {"450 nm": 47, "550 nm": 41, "633 nm": 36, "650 nm": 35}, "permittivity_at_633_nm": {"ε1": 10, "ε2": 11}, "dip_in_reflectance": {"wavelength_nm": 720, "reflectance_percent": 31}, "interband_ε2": {"0.5 eV": 19, "0.75 eV": 21, "1 eV": 11, "1.25 eV": 7.0, "1.5 eV": 5.4, "2 eV": 11, "3 eV": 15, "5 eV": 6.5}, "colour_CIELAB": {"L*": 70, "a*": -2, "b*": -7, "C*": 7}, "sunlight_absorbed_by_an_opaque_piece_percent": 50, "daylight_through_a_10_nm_film_percent": 30, "width_of_hyperbolic_range_eV": 0.72, "absorption_of_a_small_sphere_in_water_um2_per_um3": {"400 to 700 nm": 13, "700 to 1350 nm": 10}, "mean_interband_ε2_from_800_to_2500_nm": 13}, "ground_state": {"method": "r²SCAN+rVV10", "program": "dft", "energy_above_hull_meV_per_atom": 0, "magnetic_order": "none"}, "notes_on_the_results": {"notes": ["The free electrons' plasma energy is 4.17 eV (5.0 across c and 1.3 along c). The plasmon is given for light polarised across c, where the crystal conducts best. With the transitions between bands, the lowest plasmon lies at 1.67 eV, where that polarisation's ε₁ rises through zero and ε₂, with the free electrons' part, is 4.5. With such a loss a zero counts only if its width is under a fifth of its energy, and this one's width is 0.30 eV. By axis, the lowest plasmons are: 1.67 eV across c and none under 8 eV (a zero at 0.49 eV is too damped) along c.", "Up to 8 eV, the mean ε₂ of the transitions between bands has a local peak of 16 at 2.8 eV. For light polarised across c, the ε₂ of the transitions between bands is already over 1 at 0.3 eV, the lowest energy that is looked at, so no onset is given. It is over 1 at the plasmon, so no clear window, in which it would stay under 1, opens there.", "At 633 nm, by axis, ε is 5.2 + 7.0i across c and 21 + 19i along c. Depending on the polarisation, it reflects 30% across c and 49% along c, a contrast of 20 points by the unrounded values.", "Between 0.5 and 5 eV, a small sphere of it in water absorbs with its most prominent peak at 1.59 eV, where its cross-section for each volume is 24 μm² per μm³ and ε is −2.6 + 4.8i for the polarisation that absorbs most. By 5 eV that cross-section has risen further, to 78. The sphere's plasmon needs ε₁ near −3.5 and a small ε₂.", "From 0.75 eV to 1.47 eV the crystal is hyperbolic: ε₁ is negative for one polarisation and positive for another, and in both larger in size than ε₂. The loss matters least at 0.88 eV, where ε is −31 + 22i across c and 9.5 + 5.4i along c. Its lower end is set by the positive ε₁, and just beyond it ε is 7.3 + 7.6i along c. Its upper end is set by the negative ε₁, and just beyond it ε is −5.8 + 5.8i across c.", "The remaining notes are on the crystal's structure and ground state.", "The crystal's relaxation began in space group P2_1/m with 10 atoms in the primitive cell, and ended within 0.03 Å of the higher symmetry of space group P4/nmm."]}, "run_times": {"this_property": ["r²SCAN+rVV10 single point with independent-particle optics (10 atoms, 240 k-points, 120-point k-mesh for the optics, 166 bands, k·p interpolation between the k-points): 34 s on 16 vCPUs (AMD EPYC)."]}}